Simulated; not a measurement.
{"formula": "Y8InSe4", "space_group": "I4/m", "property": "plasma frequency and Fermi velocity", "method": {"name": "r²SCAN+rVV10", "program": "The DFT code and BoltzTraP2 26.3.1", "known_error": "In our tests on 28 metals, its plasma frequencies missed the measured ones by 13% in the median and were mostly too high, most of all in the magnets Fe and FeSn, at 1.7 and 2.6 times the measured."}, "notes": ["BoltzTraP2 interpolated the bands from 664 irreducible k-points. The sums over the Fermi surface are at 300 K, without spin–orbit coupling. The plasma frequency is Drude's, unscreened. All electrons are taken to have one mean free path λ, which isn't calculated. Correlations that make electrons heavier are left out."], "structure": {"cell": {"a": 13.343, "c": 3.971}, "sites": [["Y", "8h", 0.0472, 0.3432, 0], ["Y", "8h", 0.3428, 0.3807, 0], ["In", "2a", 0, 0, 0], ["Se", "8h", 0.1592, 0.6957, 0]], "relaxed_in": "r²SCAN+rVV10", "starting_structure": "a calculated one from the Alexandria database"}, "values": {"plasma_frequency_eV": 1.9, "rms_fermi_velocity_1e5_m_per_s": 2.75, "resistivity_times_mean_free_path_1e-16_ohm_m2": 40.3, "lowest_plasma_frequency_eV": 1.79, "highest_plasma_frequency_eV": 2.09, "resistivity_times_mean_free_path_along_best_axis_1e-16_ohm_m2": 38.5, "resistivity_times_mean_free_path_along_worst_axis_1e-16_ohm_m2": 41.3}, "ground_state": {"method": "r²SCAN+rVV10", "program": "dft", "energy_above_hull_meV_per_atom": 97, "magnetic_order": "none"}, "notes_on_the_results": {"notes": ["The plasma frequency is 1.79 eV in the ab plane and 2.09 along c, with a root mean square of 1.90. On their own k-mesh, these sums have 0.50 states per eV and atom at the Fermi level.", "The resistivity times λ is 41.3 × 10⁻¹⁶ Ω m² in the ab plane and 38.5 along c, with a harmonic mean of 40.3."]}, "run_times": {"this_property": ["r²SCAN+rVV10 single point with band energies, 7 runs (13 atoms, 135 k-points): from 6 s (bands at 53 k-points) to 73 s (bands at 664 k-points) on 16 vCPUs, summing to 4.2 min.", "BoltzTraP2, band interpolation and Boltzmann transport, 4 runs (13 atoms, 8 bands): from 2 s (53 irreducible k-points) to 6 s (664 irreducible k-points) on 4 vCPUs (AMD EPYC), summing to 14 s.", "Together these used 68 vCPU-minutes."]}}